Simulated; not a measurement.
{"formula": "InSn2S4", "space_group": "Cmmm", "property": "electric field gradients and quadrupole couplings", "method": {"name": "r²SCAN", "program": "dft", "known_error": "In our tests on 74 crystals, 83 quadrupole couplings of various elements lay typically 10% from the measured ones, and within 25% four times in five, though small ones can be far off."}, "notes": ["The gradients are for atoms at rest. Vzz is the tensor's principal value of largest size. A coupling is the size of eQVzz/h, for the isotope's tabulated quadrupole moment Q (Stone, IAEA, INDC(NDS)-0833, 2021). A site's number counts its element's sites in the structure's order.", "Spin–orbit coupling is left out, which can move the gradients at and beside In and Sn. In our tests it moved some heavy elements' by next to nothing, and Bi's in Bi₂Se₃ by over half."], "caution": "Some of these results are doubtful; see the notes after them.", "values": {"sites": {"In": {"Vzz_1e21_V_per_m2": 4.16, "asymmetry": 0.55, "Vzz_axis": "along b (towards a neighbouring S)", "isotope": "115In", "quadrupole_coupling_size_MHz": 77.6, "highest_NQR_line_MHz": 12.6}, "Sn": {"Vzz_1e21_V_per_m2": -4.87, "asymmetry": 0.07}, "S1": {"Vzz_1e21_V_per_m2": 6.37, "asymmetry": 0.83, "isotope": "33S", "quadrupole_coupling_size_MHz": 10.7, "highest_NQR_line_MHz": 5.93}, "S2": {"Vzz_1e21_V_per_m2": -6.24, "asymmetry": 0.47, "isotope": "33S", "quadrupole_coupling_size_MHz": 10.5, "highest_NQR_line_MHz": 5.42}}}, "structure": {"cell": {"a": 8.021, "b": 10.921, "c": 3.864}, "sites": [["In", "2a", 0, 0, 0], ["Sn", "4f", 0.25, 0.25, 0.5], ["S", "4h", 0.2261, 0, 0.5], ["S", "4i", 0, 0.2465, 0]], "relaxed_in": "r²SCAN", "starting_structure": "a calculated one from the Alexandria database"}, "ground_state": {"method": "r²SCAN", "program": "dft", "energy_above_hull_meV_per_atom": 58, "magnetic_order": "none"}, "notes_on_the_results": {"notes": ["By Löwdin's projections, In's p orbital along the axis of Vzz holds 0.50 electrons, and the two across it 0.52 each on average. These counts move charge from anions to cations, so they compare only between sites with like neighbours, and to about 0.03 electron. In our tests an imbalance of under 0.2 electron followed the gradient poorly.", "At Sn, S1 and S2, a coarser mesh of k-points may change the gradient by up to a quarter, or by 0.04 × 10²¹ V/m² where it is small.", "Where the asymmetry is near 1, Vzz's sign and axis say little."]}, "run_times": {"this_property": ["r²SCAN single point with electric field gradients, 2 runs (7 atoms): 8 s (1,056 k-points) and 14 s (2,448 k-points) on 16 vCPUs (AMD EPYC).", "r²SCAN single point (7 atoms, 528 k-points): 13 s on 4 vCPUs (AMD EPYC).", "Together these used 6.7 vCPU-minutes."]}}